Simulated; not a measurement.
{"formula": "ZrSe2", "space_group": "P-3m1", "property": "the phonon spectrum, its stability, and the vibrational entropy and zero-point energy", "method": {"name": "harmonic phonons, starting from the crystal as relaxed in r²SCAN+rVV10", "program": "dft", "settings": {"functional": "PBEsol"}, "run_in": "PBEsol", "as_run": ["The crystal was first relaxed again in that method, from 25.61 to 24.64 Å³ per atom. That method has no dispersion forces, so the low modes that move whole layers, chains or molecules are unsure."], "by_quantity": ["standard entropy: PBEsol, harmonic, at 298 K, on the crystal relaxed again in that", "heat capacity: PBEsol, harmonic, at constant volume, at 298 K, on the crystal relaxed again in that", "highest phonon at Γ without LO–TO splitting: PBEsol, harmonic, on the crystal relaxed again in that"], "in_general": "Force constants come from frozen waves, after relaxing the crystal again if the functional is another, and the LO–TO splitting from Born charges. Anharmonicity is left out, so a structure that heat keeps stable can have imaginary modes. Soft modes depend strongly on the cell, and therefore on the functional. Nine in ten simple crystals' entropies lie within 6% of measured ones (76 tests; CRC Handbook; Robie and Hemingway, 1995). The DFT code gives the forces and Born charges. Our own scripts find the force constants and frequencies at the calculated wavevectors. phonopy interpolates between them, and the scripts sum over its modes."}, "notes": ["Dispersion: every mode's frequency in cm⁻¹ along three lines from Γ, in the reciprocal axes of the conventional cell, up to the wave that doubles the primitive cell. A point with * is interpolated."], "caution": "Some of these results are doubtful; see the notes after them.", "structure": {"cell": {"a": 3.788, "c": 6.183}, "sites": [["Zr", "1a", 0, 0, 0], ["Se", "2d", "1/3", "2/3", 0.2537]], "relaxed_in": "r²SCAN+rVV10", "starting_structure": "a calculated one from the Materials Project"}, "values": {"has_no_imaginary_phonon_by_PBEsol": true, "lowest_optical_phonon_at_Γ_(negative_if_imaginary)_by_PBEsol_in_cm⁻¹": 110, "highest_phonon_at_Γ_without_the_LO_shift_by_PBEsol_in_cm⁻¹": 247, "lowest_phonon_among_the_waves_that_double_the_cell_(negative_if_imaginary)_by_PBEsol_in_cm⁻¹": 23, "most_imaginary_phonon_(negative_or_0_if_there_is_none)_by_PBEsol_in_cm⁻¹": 0, "top_of_the_phonon_spectrum_by_PBEsol_in_cm⁻¹": 259, "mean_phonon_frequency_by_PBEsol_in_cm⁻¹": 145, "ratio_of_the_lowest_phonon_gap's_upper_edge_to_its_lower_(1_if_there_is_no_gap)_by_PBEsol": 1, "zero-point_energy_by_PBEsol_in_meV_per_atom": 26.9, "vibrational_entropy_at_298_K_by_PBEsol_in_J/(K·mol_of_atoms)": 37.0, "harmonic_heat_capacity_at_298_K_by_PBEsol_in_J/(K·mol_of_atoms)": 23.8}, "notes_on_the_results": {"notes": ["Harmonic phonons with PBEsol, by frozen waves at 8 distinct wavevectors, interpolated by phonopy from a superlattice that is at least 12 Å across. The softest waves were calculated again with more k-points. The crystal was first relaxed again in that method, from 25.61 to 24.64 Å³ per atom. That method has no dispersion forces, so the low modes that move whole layers, chains or molecules are unsure. With so small a gap the electrons are smeared by 0.15 eV, as a metal's are, which can put some of them across it. The band gap in PBEsol is too small for Born charges, so the LO–TO splitting is left out near Γ, and the top of each band of modes may be too low.", "Structure in PBEsol: {\"group\": \"P-3m1\", \"cell\": {\"a\": 3.729, \"c\": 6.139}, \"sites\": [[\"Zr\", \"1a\", 0, 0, 0], [\"Se\", \"2d\", \"1/3\", \"2/3\", 0.2587]]} Neighbours: Zr has 6 Se at 2.68 Å [ZrSe₆ octahedron]. Se has 3 Zr at 2.68 Å. The shortest Zr–Zr distance is 3.73 Å.", "Stability: no mode is imaginary at the wavevectors that were calculated, and the interpolation finds none between them, though it can miss a weak instability to a uniform strain.", "At Γ the optical modes are at 110 (×2), 144 (×2), 189 and 247 cm⁻¹. The whole spectrum's top is 259 cm⁻¹.", "On the zone's boundary, where a wave doubles the cell, the lowest mode at each point is 23 cm⁻¹ at A, 64 cm⁻¹ at L and 68 cm⁻¹ at M. The softest has 63% of its kinetic energy on Se and 37% on Zr, and moves the atoms mostly perpendicular to c.", "The spectrum has no gap wider than 6 cm⁻¹.", "The mean frequency is 145 cm⁻¹. By element it is 147 for Zr and 144 for Se. At 298 K the root-mean-square displacement along one axis, averaged over all directions, is 0.104 Å for Zr and 0.100 Å for Se. The displacements are rough, since they rest on long waves that slide layers, chains or molecules past one another.", "The zero-point energy is 26.9 meV per atom, and the vibrational free energy, with it, is −34 meV per atom at 298 K, −179 at 600 K and −431 at 1000 K. At 298 K the entropy is 37.0 and the heat capacity at constant volume 23.8 J/(K·mol of atoms), which is 95% of 3R. These leave out anharmonicity and thermal expansion.", "Along (ζ, 0, 0), ζ = 0: 0 (×3), 110 (×2), 144 (×2), 189, 247; ζ = 1/8*: 20, 36, 61, 116, 142, 146, 161, 194, 240; ζ = 1/4: 42, 64, 100, 117, 142, 155, 183, 214, 243; ζ = 3/8*: 60, 85, 105, 121, 144, 164, 185, 187, 259; ζ = 1/2: 68, 91, 102, 132, 141, 165, 174, 186, 254.", "Along (ζ, ζ, 0), ζ = 0: as above; ζ = 1/6*: 48, 78, 109, 141, 141, 161, 181, 214, 238; ζ = 1/4: 63, 106, 130, 144, 150, 172, 182, 206, 236; ζ = 1/3*: 64, 123 (×2), 149 (×2), 173, 185, 224 (×2); ζ = 1/2: 68, 91, 102, 132, 141, 165, 174, 186, 254.", "Along (0, 0, ζ), ζ = 0: as above; ζ = 1/8*: 9 (×2), 16, 111 (×2), 144 (×2), 189, 249; ζ = 1/4*: 16 (×2), 29, 112 (×2), 143 (×2), 188, 253; ζ = 3/8*: 21 (×2), 38, 114 (×2), 143 (×2), 187, 258; ζ = 1/2: 23 (×2), 41, 114 (×2), 143 (×2), 187, 259."], "on_the_method": {"caveats": ["Harmonic phonons with PBEsol, by frozen waves at 8 distinct wavevectors, interpolated by phonopy from a superlattice that is at least 12 Å across. The softest waves were calculated again with more k-points. The crystal was first relaxed again in that method, from 25.61 to 24.64 Å³ per atom. That method has no dispersion forces, so the low modes that move whole layers, chains or molecules are unsure.", "The band gap in PBEsol is too small for Born charges, so the LO–TO splitting is left out near Γ, and the top of each band of modes may be too low."]}}, "run_times": {"this_calculation": ["PBEsol single point, 7 runs (3 atoms): from 1 s (144 k-points) to 27 s (2,304 k-points) on 4 vCPUs (AMD EPYC), summing to 1.9 min.", "PBEsol single point, 24 runs: from 14 s (6 atoms, 1,152 k-points) to 81 s (12 atoms, 576 k-points) on 16 vCPUs, summing to 13 min.", "PBEsol relaxation, 2 runs (3 atoms): 5 s (288 k-points, 6 steps) and 18 s (600 k-points, 5 steps) on 4 vCPUs.", "PBEsol relaxation (3 atoms, 3,564 k-points, 5 steps): 16 s on 16 vCPUs (AMD EPYC).", "phonopy, phonon spectrum and thermal properties from given force constants (3 atoms): 2 s on 4 vCPUs (AMD EPYC).", "phonopy, phonon dispersion from given force constants (3 atoms): 2 s on 4 vCPUs (AMD EPYC).", "Together these used 3.6 vCPU-hours."]}}